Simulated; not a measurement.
{"formula": "LiCoO2", "space_group": "R-3m", "property": "relaxed structure and ground state", "method": {"name": "rev-vdW-DF2", "program": "VASP 6.6.1", "in_general": "The crystal is relaxed with density functional theory in VASP, a plane-wave PAW code, using rev-vdW-DF2, a nonlocal van der Waals functional, with spin. DFT starts from a learned potential's guess (PET-MAD or PET-OMat) where that lies near the starting structure, and from the starting structure too where the guess goes far. A few collinear magnetic orders are tried wherever a moment survives, and the relaxation keeps the starting symmetry unless such an order lowers it. All this is at 0 K, for perfectly ordered crystals, without zero-point energy, spin–orbit coupling or a Hubbard U. VASP gives the energies, forces and stresses, and our own optimiser moves the atoms and the cell, with the stress corrected for the finite cutoff."}, "values": {"volume_Å3_per_atom": 8.05, "density_g_per_cm3": 5.05, "formation_energy_eV_per_atom": -1.65, "band_gap_eV": 1.09, "least_direct_gap_eV": 1.13, "magnetic_order": "none"}, "structure": {"cell": {"a": 2.833, "c": 13.895}, "sites": [["Li", "3a", 0, 0, 0], ["Co", "3b", 0, 0, 0.5], ["O", "6c", 0, 0, 0.2396]], "relaxed_in": "rev-vdW-DF2", "starting_structure": "a measured one from the Crystallography Open Database", "before_relaxation": {"space_group": "R-3m", "cell": {"a": 2.815, "c": 14.052}, "sites": [["Li", "3a", 0, 0, 0], ["Co", "3b", 0, 0, 0.5], ["O", "6c", 0, 0, 0.2397]]}}, "measured": ["Measured at 298 K: a = 2.815 Å and c = 14.052 Å (Lin et al., Crystal Growth & Design, 2012; COD 4505482). The relaxed volume is 0.1% larger. In the measured cell, the relaxed fractional coordinates put every atom within 0.01 Å of its measured place."], "notes_on_the_results": {"notes": ["Relaxed LiCoO₂: space group R-3m, 4 atoms in the primitive cell, 8.05 Å³ per atom, 5.05 g/cm³", "Neighbours: Li has 6 O at 2.09 Å [LiO₆ octahedron, angles 85 to 95°]. Co has 6 O at 1.92 Å [CoO₆ octahedron, angles 85 to 95°]. O has 3 Co at 1.92 Å and 3 Li at 2.09 Å. The shortest Li–Li distance is 2.83 Å, Co–Co 2.83 Å and Li–Co 2.84 Å.", "Formation energy: −1.650 eV per atom, from bcc Li (space group Im-3m), ferromagnetic hcp Co (space group P6_3/mmc) and O₂ molecules.", "Magnetism: no moments. No lower state came from starting with parallel or opposed spins.", "Band gap (rev-vdW-DF2): 1.09 eV, indirect, from a point near k = (0.19, 0.01, 1.22) to a point near k = (0.27, 0, 1.12). At their nearest, the two edges' k-points lie 0.19 Å⁻¹ apart. The least direct gap is 1.13 eV, at a point near k = (0.25, 0, 1.1). Here k is in the reciprocal axes of the conventional cell."]}, "run_times": {"this_calculation": ["VASP, rev-vdW-DF2 single point, 7 runs: from 11 s (4 atoms, 196 k-points, light settings) to 12 min (8 atoms, 196 k-points, spin-polarised, light settings) on 16 vCPUs, summing to 27 min.", "The learned potential PET-OMat, finite-difference Hessian to precondition DFT's relaxation, 2 runs (4 atoms): 8 to 11 s each on 4 vCPUs (AMD EPYC).", "VASP, rev-vdW-DF2 relaxation, 2 runs (4 atoms, 3 steps): 40 s (196 k-points) and 79 s (784 k-points) on 16 vCPUs.", "VASP, rev-vdW-DF2 single point with band energies (4 atoms, 256 k-points, bands at 207 k-points): 41 s on 16 vCPUs (AMD EPYC).", "Together these used 7.9 vCPU-hours."]}}